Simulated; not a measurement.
{"formula": "Mg2RhAu", "space_group": "P4/mmm", "property": "electron–phonon coupling and superconductivity", "method": {"name": "Harmonic phonons and their coupling to the electrons by linear response in r²SCAN, without spin–orbit coupling, and then the isotropic Eliashberg equations, with an assumed μ* of 0.13, the conventional value (arXiv:cond-mat/9604124), which we take at the phonons' root mean square energy", "program": "dft", "known_error": "In our tests on 39 superconductors it gave 0.3 to 5.5 times the measured transition temperature, and typically 1.3 times, on 20 its λ was typically 1.5 times the value inferred from experiment, and a few metals that hardly superconduct, or don't, got transitions of up to 12 K."}, "notes": ["The mesh of phonons stands for a supercell 11 Å wide. The electrons' smearing of 0.4 eV, with which the phonons were calculated, can hide a weak charge-density wave. For the sums over the Fermi surface, the phonons and their coupling were interpolated onto a much denser mesh.", "Spin–orbit coupling is left out, which may matter with Au.", "A transition temperature of zero means that none was found down to 0.1 K."], "caution": "Some of these results are doubtful; see the notes after them.", "values": {"electron_phonon_coupling_lambda": 0.15, "lambda_by_the_element_that_moves": {"Mg": 0.04, "Rh": 0.04, "Au": 0.07}, "three_lowest_branches_share_of_lambda_percent": 53, "most_strongly_coupled_share_of_the_zone_that_gives_half_of_lambda_percent": 39, "superconducting_temperature_K": 0.0, "superconducting_temperature_at_other_mu_star_K": {"0.10": 0, "0.16": 0}, "superconducting_temperature_anisotropic_K": 0.0, "sommerfeld_coefficient_with_phonon_enhancement_mJ_per_K2_per_mol_of_formula_units": 2.7, "states_of_both_spins_at_fermi_level_per_eV_per_atom": 0.25, "plasma_energy_eV": 5.4, "root_mean_square_fermi_speed_1e6_m_per_s": 0.84, "coupling_weighted_logarithmic_mean_phonon_energy_meV": 12, "coupling_weighted_root_mean_square_phonon_energy_meV": 19, "lambda_times_mean_square_phonon_energy_meV2": 55, "phonon_energy_below_which_half_of_lambda_lies_meV": 9.6, "highest_phonon_energy_meV": 44}, "structure": {"cell": {"a": 3.238, "c": 6.075}, "sites": [["Mg", "2g", 0, 0, 0.234], ["Rh", "1c", 0.5, 0.5, 0], ["Au", "1d", 0.5, 0.5, 0.5]], "relaxed_in": "r²SCAN", "starting_structure": "a calculated one from the Open Quantum Materials Database"}, "ground_state": {"method": "r²SCAN", "program": "dft", "energy_above_hull_meV_per_atom": 0, "magnetic_order": "none"}, "notes_on_the_results": {"notes": ["The density of states is averaged over much less than 0.1 eV, and a mean over that range differs from it.", "With an eighth of the points on the mesh for the Fermi surface, λ comes out 1% higher. The full mesh's density of states is within 3% of the converged one. The phonons' own mesh wasn't refined. At q = (0, 0, 0.5), q = (0.5, 0, 0), q = (0.5, 0, 0.5) and q = (0.5, 0.5, 0) in the reciprocal axes of the cell that is given, where a distortion would double the primitive cell, the phonons are merely interpolated, so an instability there could be missed.", "The remaining notes are on the crystal's structure and ground state.", "Learned potentials relaxed some other structures of this formula and put them higher, and DFT didn't calculate them, so one may still be lower."]}, "run_times": {"this_property": ["r²SCAN single point (4 atoms, 150 k-points): 4 s on 4 vCPUs (Intel Xeon).", "r²SCAN relaxation (4 atoms, 576 k-points, 3 steps): 9 s on 4 vCPUs (Intel Xeon).", "r²SCAN relaxation (4 atoms, 3,388 k-points, 4 steps): 11 s on 16 vCPUs (Intel Xeon).", "r²SCAN DFPT electron–phonon coupling with its ground state, Boltzmann resistivity and Eliashberg equations (4 atoms, 486 k-points, 18-point q-mesh, 9,216-point fine k- and q-mesh): 34 min on 16 vCPUs (Intel Xeon).", "Together these used 9.2 vCPU-hours."]}}